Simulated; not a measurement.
{"formula": "TaW6Mo5", "space_group": "Immm", "property": "plasma frequency and Fermi velocity", "method": {"name": "r²SCAN", "program": "The DFT code and BoltzTraP2 26.3.1", "known_error": "In our tests on 28 metals, its plasma frequencies missed the measured ones by 13% in the median and were mostly too high, most of all in the magnets Fe and FeSn, at 1.7 and 2.6 times the measured."}, "notes": ["The sums over the Fermi surface are at 300 K, without spin–orbit coupling. The plasma frequency is Drude's, unscreened. All electrons are taken to have one mean free path λ, which isn't calculated. Correlations that make electrons heavier are left out."], "caution": "Some of these results are doubtful; see the notes after them.", "structure": {"cell": {"a": 4.486, "b": 6.336, "c": 13.452}, "sites": [["Ta", "2a", 0, 0, 0], ["W", "4h", 0, 0.247, 0.5], ["W", "8l", 0, 0.2514, 0.168], ["Mo", "2d", 0.5, 0, 0.5], ["Mo", "4i", 0, 0, 0.3332], ["Mo", "4j", 0.5, 0, 0.167]], "relaxed_in": "r²SCAN", "starting_structure": "a calculated one from the Alexandria database"}, "values": {"plasma_frequency_eV": 6.06, "rms_fermi_velocity_1e5_m_per_s": 7.4, "resistivity_times_mean_free_path_1e-16_ohm_m2": 10.7, "lowest_plasma_frequency_eV": 5.77, "highest_plasma_frequency_eV": 6.31, "resistivity_times_mean_free_path_along_best_axis_1e-16_ohm_m2": 10.2, "resistivity_times_mean_free_path_along_worst_axis_1e-16_ohm_m2": 11.5}, "ground_state": {"method": "r²SCAN", "program": "dft", "energy_above_hull_meV_per_atom": 21, "magnetic_order": "none"}, "notes_on_the_results": {"notes": ["The plasma frequency is 6.31 eV along a, 6.07 along b and 5.77 along c, with a root mean square of 6.06. On their own k-mesh, these sums have 0.41 states per eV and atom at the Fermi level.", "The resistivity times λ is 10.2 × 10⁻¹⁶ Ω m² along a, 10.6 along b and 11.5 along c, with a harmonic mean of 10.7.", "A check of the slopes at some points suggests that the interpolation makes the plasma frequency about 4% too low."]}, "run_times": {"this_property": ["r²SCAN single point with band energies, 24 runs (12 atoms, 240 k-points): from 9 s (bands at 77 k-points) to 51 s (bands at 978 k-points) on 16 vCPUs (AMD EPYC), summing to 12 min.", "BoltzTraP2, band interpolation and Boltzmann transport, 4 runs (12 atoms, 10 bands): from 11 s (77 irreducible k-points) to 20 s (1,178 irreducible k-points) on 4 vCPUs (AMD EPYC), summing to 68 s.", "BoltzTraP2, band interpolation and Boltzmann transport, 2 runs (12 atoms, 10 bands): 42 s (3,306 irreducible k-points) and 5.5 min (9,786 irreducible k-points) on 32 vCPUs (AMD EPYC).", "Together these used 6.5 vCPU-hours."]}}